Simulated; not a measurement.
{"formula": "Ba6Mg23In", "space_group": "Fm-3m", "property": "relaxed structure and formation energy", "method": {"name": "r²SCAN", "program": "dft", "known_error": "On alloys and other crystals with few anions or none in our tests, it missed measured formation enthalpies by 0.05 eV per atom and volumes by 1.5% on average. Its competing phases and elements may have used any of our builds. Put on one zero, their energies agreed within 0.13 meV per atom in nine of ten, but about one magnetic run in fifty ended in another state."}, "notes": ["A learned potential took the relaxation's first steps, and DFT finished it. No distortion of lower symmetry was looked for, except any that an order of spins or orbitals brings, so the crystal may be unstable against one.", "The hull is built from a list of measured and predicted phases of these elements, in the same method. Most of those were relaxed by a learned potential and then loosely by DFT, which in a few left the potential's cell as it was.", "The states at the Fermi level are averaged over about 0.1 eV.", "A label such as Mg1 counts that element's sites, in the structure's order.", "The formation energy is relative to bcc Ba, hcp Mg and tetragonal In.", "Our list of phases has no other structure of this formula, so none was compared.", "r²SCAN can give a metal moments that are too large, or that the real one lacks, and can choose the wrong order."], "values": {"formation_energy_eV_per_atom": -0.071, "energy_above_hull_meV_per_atom": 46, "cohesive_energy_eV_per_atom": 1.87, "band_gap_eV": 0.0, "states_at_fermi_level_per_eV_per_atom": 0.57, "unenhanced_sommerfeld_coefficient_mJ_per_K2_per_mol_of_atoms": 1.34, "density_g_per_cm3": 2.74, "volume_Å3_per_atom": 30.31, "magnetic_order": "ferromagnetic", "kind_of_order_is_decided_in_this_method": true, "net_moment_μB_per_formula_unit": 1.59, "dimensions_of_bonding": 3, "is_polar": false, "nearest_neighbours_Å": {"Mg–Mg": 3.15, "Ba–In": 3.42}, "neighbours": {"Ba": "1 In at 3.42 Å and 12 Mg (4 at 3.59, 4 at 3.87 and 4 at 3.92 Å)", "Mg1": "8 Mg at 3.33 Å [cube]", "Mg2": "8 Mg (4 at 3.15 and 4 at 3.33 Å) and 4 Ba at 3.87 Å [icosahedron]", "Mg3": "7 Mg (3 at 3.24 and 4 at 3.33 Å) and 3 Ba at 3.59 Å", "Mg4": "9 Mg (3 at 3.15, 3 at 3.16 and 3 at 3.24 Å) and 3 Ba at 3.92 Å [icosahedron]", "In": "6 Ba at 3.42 Å [octahedron]"}, "lowest_mixture_of_other_formulas": [{"formula": "Ba6Mg23", "space_group": "Fm-3m", "share_of_atoms": 0.708, "formation_energy_eV_per_atom": -0.084, "structure_is_from": "the Materials Project"}, {"formula": "Ba2Mg17", "space_group": "R-3m", "share_of_atoms": 0.192, "formation_energy_eV_per_atom": -0.068, "structure_is_from": "the Materials Project"}, {"formula": "BaMgIn", "space_group": "P4/nmm", "share_of_atoms": 0.1, "formation_energy_eV_per_atom": -0.439, "structure_is_from": "Alexandria"}], "energy_above_that_mixture_meV_per_atom": 46}, "structure": {"cell": {"a": 15.378}, "sites": [["Ba", "24e", 0.2778, 0, 0], ["Mg", "4a", 0, 0, 0], ["Mg", "24d", 0, 0.25, 0.25], ["Mg", "32f", 0.1251, 0.1251, 0.1251], ["Mg", "32f", 0.3226, 0.3226, 0.3226], ["In", "4b", 0.5, 0.5, 0.5]], "relaxed_in": "r²SCAN", "before_relaxation": {"source": "a calculated one from the Alexandria database", "space_group": "Fm-3m", "cell": {"a": 15.354}, "sites": [["Ba", "24e", 0.2758, 0, 0], ["Mg", "4a", 0, 0, 0], ["Mg", "24d", 0, 0.25, 0.25], ["Mg", "32f", 0.1238, 0.1238, 0.1238], ["Mg", "32f", 0.3243, 0.3243, 0.3243], ["In", "4b", 0.5, 0.5, 0.5]]}}, "run_times": {"relaxation_and_ground_state": ["The learned potential PET-MAD, first guess at the structure, which DFT may not use (30 atoms): 10 s on 4 vCPUs (Intel Xeon).", "r²SCAN single point, 2 runs (30 atoms): 19 s (4×4×4 k-mesh, light settings) and 59 s (16 k-points, spin-polarised) on 4 vCPUs (Intel Xeon).", "r²SCAN single point, 4 runs (spin-polarised, light settings): from 10 s (30 atoms, 4×4×4 k-mesh) to 2.0 min (120 atoms, 16 k-points) on 16 vCPUs, summing to 3.6 min.", "r²SCAN relaxation, 5 runs (spin-polarised): from 31 s (30 atoms, 5×5×5 k-mesh, 2 steps) to 8.1 min (120 atoms, 64 k-points, 4 steps) on 16 vCPUs, summing to 15 min.", "r²SCAN relaxation, 2 runs (spin-polarised, 3 steps): 37 min (60 atoms, 64 k-points) and 2.0 h (120 atoms, 49 k-points) on 32 vCPUs.", "r²SCAN single point, 2 runs (spin-polarised): 30 min (60 atoms, 64 k-points) and 57 min (120 atoms, 49 k-points) on 32 vCPUs (Intel Xeon).", "r²SCAN single point with band energies (30 atoms, 256 k-points, bands at 20 k-points, spin-polarised): 1.9 min on 16 vCPUs (Intel Xeon).", "Together these used 137 vCPU-hours."]}}